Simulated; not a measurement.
{"formula": "Mn2Rh3In", "space_group": "Cmmm", "property": "Bader charges", "method": {"name": "r²SCAN, with Bader's analysis of the density", "program": "our DFT code", "known_error": "In our tests on over 100 crystals, our DFT code's and VASP's mean charges of an element differed by 0.01 e in the median, and by about 0.3 e at most, in perchlorates, where our DFT code's match a calculation with all the electrons."}, "notes": ["A Bader charge is not an oxidation state: in a salt it's usually smaller, and in an alloy it also counts how the atoms share the space.", "Our own script averages the atoms' charges, and gives any maximum of the density on a bond between two like atoms of a non-metal or metalloid to those atoms.", "Electrons between the atoms, as in an electride, count as an atom's unless the density has a maximum there.", "The remaining notes are on the crystal's structure and ground state.", "r²SCAN can give a metal moments that are too large, or that the real one lacks, and can choose the wrong order.", "r²SCAN's large moments on Mn made several metals' volumes over 5% too large in our tests."], "structure": {"cell": {"a": 4.343, "b": 13.065, "c": 3.151}, "sites": [["Mn", "4i", 0, 0.331, 0], ["Rh", "2c", 0.5, 0, 0.5], ["Rh", "4j", 0, 0.1701, 0.5], ["In", "2a", 0, 0, 0]], "relaxed_in": "r²SCAN", "starting_structure": "a calculated one from the Alexandria database"}, "values": {"mean_charges_e": {"Mn": 0.83, "Rh": -0.77, "In": 0.65}, "mean_basin_volumes_Å3": {"Mn": 10.8, "Rh": 17.9, "In": 14.2}}, "ground_state": {"method": "r²SCAN", "program": "our DFT code", "energy_above_hull_meV_per_atom": 17, "magnetic_order": "antiferromagnetic"}, "run_times": {"this_property": ["Our DFT code, r²SCAN single point with Bader charges (12 atoms, 486 k-points, spin-polarised): 37 s on 16 vCPUs (Intel Xeon)."]}}